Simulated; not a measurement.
{"formula": "BaSr2RuO6", "space_group": "P2_1/c", "property": "band gap", "method": {"name": "HSE06, without phonons or spin–orbit coupling", "program": "dft", "known_error": "In our one test on a magnet of a 4d or 5d metal HSE06's gap was about 2 eV wider than the measured one, and in 44 magnetic insulators of 3d metals it missed by 0.7 eV on average."}, "notes": ["The least direct gap is taken within one spin.", "HSE06's band edges were sought on its k-mesh, at points where the ground state's bands lie at or near their edges, and where its own levels pointed to a narrower gap. So a place that symmetry doesn't fix is usually taken from those bands, and is only rough.", "Coordinates of k are in the reciprocal axes of the conventional cell.", "The remaining notes are on the crystal's structure and ground state.", "Without a U, r²SCAN can turn an insulating oxide or halide with moments into a metal.", "r²SCAN can give a metal moments that are too large, or that the real one lacks, and can choose the wrong order."], "caution": "Some of these results are doubtful; see the notes after them.", "values": {"band_gap_eV": 1.13, "gap_type": "indirect", "valence_top_at": "zone-boundary point k = (0.5, 0, 0)", "conduction_bottom_at": "Γ", "least_direct_gap_eV": 1.3, "least_direct_gap_at": "near k = (0.4, 0.33, −0.5)"}, "structure": {"cell": {"a": 5.837, "b": 6.291, "c": 10.181, "beta": 124.09}, "sites": [["Ba", "2a", 0, 0, 0], ["Sr", "4e", 0.2188, 0.0517, 0.7346], ["Ru", "2d", 0.5, 0, 0.5], ["O", "4e", 0.1851, 0.1616, 0.4607], ["O", "4e", 0.2669, 0.7488, 0.9145], ["O", "4e", 0.4078, 0.075, 0.293]], "relaxed_in": "r²SCAN", "starting_structure": "a calculated one from the Alexandria database"}, "ground_state": {"method": "r²SCAN", "program": "dft", "energy_above_hull_meV_per_atom": 97, "band_gap_eV": 0.0, "magnetic_order": "ferromagnetic", "kind_of_order_is_decided_in_this_method": false}, "notes_on_the_results": {"notes": ["Both edges belong to the majority spin.", "HSE06 can hold up moments and open a false gap in a compound of a 4d or 5d metal that is really a metal, as many ruthenates and molybdates are.", "The structure was relaxed as a metal's, since r²SCAN leaves it no gap.", "The remaining notes are on the crystal's structure and ground state.", "The magnetic order is undecided, since the lowest states are too close to rank with confidence.", "The ground state leaves out spin–orbit coupling, which is strong on Ru, and can change or remove the moments, and with them the order and any gap."]}, "run_times": {"this_property": ["HSE06 single point with band energies (20 atoms, 60 k-points, bands at 11 k-points, spin-polarised): 2.1 min on 16 vCPUs (AMD EPYC)."]}}